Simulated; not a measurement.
{"subject": "Segregation of Zn to the coincidence interface of Mo(110) with β-Si3N4(0001)", "series": ["Guests at the coincidence interface of Mo(110) with β-Si3N4(0001), in which the guest changes", "Zn at the interfaces of Mo (bcc), in which the other material or the faces that meet changes"], "method": "Plane-wave PAW r²SCAN, at a cutoff of 510 eV, with no spin–orbit coupling, zero-point energy or entropy. The periodic cell has 202 sites and one guest for every 1.05 nm² of the interface, 7.7 Å from its images. Its size is fixed, and its second interface, whose atoms are held, is 13.0 Å away across the Mo. The learned potential PET-MAD proposed forms at the interface from 45 starts. r²SCAN relaxed 7 of those forms, mostly the likeliest to be lowest. The perfect crystal, in a cell of 128 sites, was searched likewise. The starts had the guest both on sites and in holes, and an atom that it replaces goes to the perfect crystal. A guest beside a vacancy wasn't tried, and a large one may lie lower there. Nor was it tried on the sites of the Si3N4 or inside that, where it may lie lower. Relaxations ran to 0.015 eV/Å, looser than the program's default, on 3 k-points with a Gaussian smearing of 0.25 eV. Each energy is a single point on 24 k-points, at a smearing of 0.15 eV, with a search for lower electronic states, extrapolated to no smearing. In those the program solves a few k-points and interpolates to the rest, which isn't its default, and the search's trials take a coarser mesh. The other cells' meshes are about as dense. The other methods are such single points on r²SCAN's lowest structures, scaled to their own volume of Mo: PBEsol (480 eV, lengths × 0.9932) and RPBE (480 eV, lengths × 1.008). Neighbours are an element's atoms up to 1.25 times as far as its nearest. A segregation energy is a form's energy less that of the guest's lowest form in the perfect crystal, so a negative one means that the interface binds it. Whether the guest would dissolve or precipitate isn't tested.", "known_errors": "In our tests on 6 cases at interfaces, twice the area moved the lowest segregation energy by 0.04 eV on average (8% of the mean size, and at most 0.11 eV), and the change in the work of separation by 0.07 eV on average (8% of the mean size, and at most 0.18 eV). Harder searches on other potentials found a form over 0.05 eV lower, in the bulk or at the interface, in none of 20 random cases, and on the faces in 4 of 20. None of those tests had a compound wire or SiO2. ", "lab_check": "Too few measurements could be compared to pass or fail our segregation energies at interfaces. Against the only one, a loosely measured enthalpy at Al's interface with Al₂O₃, r²SCAN bound the guest too weakly, by 57% of the measured size.", "clean_interface": {"method": "r²SCAN", "surface_cells_of_wire_and_partner": [15, 2], "angle_between_their_shortest_lattice_vectors_deg": 19.5, "wire_strain_percent": 0, "partner_principal_strains_percent": [3.6, 1.5], "wire_thickness_A": 13.0, "partner_thickness_A": 12.1, "wire_atoms_in_a_full_layer": 15, "wire_atoms_added_at_the_interface": 0, "wires_outer_layers": [{"atoms": 15, "spacing_from_the_partners_first_layer_A": 1.93}], "pairs_across_the_interface": {"Mo-N": {"shortest_A": 2.11, "within_2.7_A": {"pairs_per_nm2": 15.2, "mean_A": 2.3}}, "Mo-Si": {"shortest_A": 2.39, "within_3.18_A": {"pairs_per_nm2": 18.0, "mean_A": 2.68}}}, "work_of_separation_J_m2": 3.3, "parted_face": "The faces keep the interface's own arrangement or number of atoms, so they aren't both perfect.", "work_of_adhesion_against_a_perfect_face_J_m2": 3.16, "work_of_parting_one_layer_within_the_wire_J_m2": 5.85, "found_by": "learned potentials' searches over translations and the number of the wire's atoms, with the lowest forms relaxed in r²SCAN. The orientation and termination were chosen, and the interface was kept sharp."}, "in_the_perfect_crystal": [{"form": "in place of Mo", "r²SCAN": {"site_without_the_guest": {"neighbours": "14 Mo at a mean 2.91 Å", "Voronoi_volume_A3": 15.6}, "guest_to_neighbours_A": {"Mo": [2.76, 2.76, 2.76, 2.76, 2.76, 2.76, 2.76, 2.76, 3.11, 3.11, 3.11, 3.11, 3.11, 3.11]}, "guest_Voronoi_volume_A3": 15.9, "largest_move_of_the_host_A": 0.04, "guest_Bader_charge_e": -0.14}}], "at_the_interface": [{"form": "in place of Mo, 1.2 Å from the plane", "such_places_per_nm2": 0.95, "r²SCAN": {"site_without_the_guest": {"neighbours": "1 Si at a mean 2.48 Å, 9 Mo at a mean 2.79 Å and 5 N at a mean 3.40 Å", "Voronoi_volume_A3": 15.3}, "guest_to_neighbours_A": {"Si": [2.4], "Mo": [2.63, 2.66, 2.68, 2.77, 2.77, 2.78, 2.97, 3.03, 3.05, 3.21], "N": [3.09, 3.2, 3.36, 3.43, 3.51]}, "guest_Voronoi_volume_A3": 15.6, "largest_move_of_the_host_A": 0.14, "guest_Bader_charge_e": -0.28, "segregation_energy_eV": -0.77}}, {"form": "in place of Mo, 0.9 Å from the plane (the roomiest site)", "such_places_per_nm2": 0.95, "r²SCAN": {"site_without_the_guest": {"neighbours": "9 Mo at a mean 2.86 Å, 1 N at a mean 2.64 Å and 4 Si at a mean 3.57 Å", "Voronoi_volume_A3": 16.9}, "guest_to_neighbours_A": {"Mo": [2.65, 2.69, 2.71, 2.74, 2.75, 2.87, 3.05, 3.07, 3.11, 3.19], "N": [3.0, 3.46, 3.56], "Si": [3.22, 3.78, 3.87, 4.0]}, "guest_Voronoi_volume_A3": 17.8, "largest_move_of_the_host_A": 0.24, "guest_Bader_charge_e": -0.05, "segregation_energy_eV": -0.71}}, {"form": "in place of Mo, 1.1 Å from the plane", "such_places_per_nm2": 0.95, "r²SCAN": {"site_without_the_guest": {"neighbours": "1 Si at a mean 2.39 Å, 1 N at a mean 2.48 Å and 10 Mo at a mean 2.86 Å", "Voronoi_volume_A3": 15.3}, "guest_to_neighbours_A": {"Si": [2.37], "Mo": [2.58, 2.69, 2.69, 2.72, 2.8, 2.85, 2.88, 2.99, 3.01, 3.21], "N": [2.8]}, "guest_Voronoi_volume_A3": 15.6, "largest_move_of_the_host_A": 0.21, "guest_Bader_charge_e": -0.21, "segregation_energy_eV": -0.62}}, {"form": "in place of Mo, 1.1 Å from the plane", "such_places_per_nm2": 0.95, "r²SCAN": {"site_without_the_guest": {"neighbours": "1 N at a mean 2.26 Å, 10 Mo at a mean 2.86 Å and 3 Si at a mean 2.80 Å", "Voronoi_volume_A3": 14.6}, "guest_to_neighbours_A": {"N": [2.28], "Mo": [2.6, 2.62, 2.79, 2.82, 2.85, 2.88, 2.96, 2.99, 3.07, 3.2], "Si": [2.73, 2.75, 2.92]}, "guest_Voronoi_volume_A3": 14.8, "largest_move_of_the_host_A": 0.08, "guest_Bader_charge_e": 0.05, "segregation_energy_eV": -0.52}}, {"form": "in place of Mo, 0.9 Å from the plane", "such_places_per_nm2": 0.95, "r²SCAN": {"site_without_the_guest": {"neighbours": "1 N at a mean 2.41 Å, 10 Mo at a mean 2.90 Å and 1 Si at a mean 2.70 Å", "Voronoi_volume_A3": 15.9}, "guest_to_neighbours_A": {"Mo": [2.67, 2.73, 2.76, 2.79, 2.79, 2.8, 2.97, 2.99, 3.11, 3.19], "Si": [2.78], "N": [2.84, 3.33, 3.45]}, "guest_Voronoi_volume_A3": 16.7, "largest_move_of_the_host_A": 0.29, "guest_Bader_charge_e": -0.03, "segregation_energy_eV": -0.39}}, {"form": "in place of Mo, 0.9 Å from the plane", "such_places_per_nm2": 0.95, "r²SCAN": {"site_without_the_guest": {"neighbours": "1 N at a mean 2.40 Å, 1 Si at a mean 2.65 Å and 10 Mo at a mean 2.90 Å", "Voronoi_volume_A3": 15.8}, "guest_to_neighbours_A": {"Si": [2.62], "Mo": [2.66, 2.69, 2.74, 2.76, 2.76, 2.83, 2.99, 3.01, 3.14, 3.28], "N": [2.73]}, "guest_Voronoi_volume_A3": 16.4, "largest_move_of_the_host_A": 0.18, "guest_Bader_charge_e": -0.06, "segregation_energy_eV": -0.25}}, {"form": "in place of Mo, 0.8 Å from the plane (the tightest site)", "such_places_per_nm2": 0.95, "r²SCAN": {"site_without_the_guest": {"neighbours": "2 N at a mean 2.15 Å, 2 Si at a mean 2.77 Å and 9 Mo at a mean 2.90 Å", "Voronoi_volume_A3": 13.9}, "guest_off_that_site_A": 0.36, "guest_to_neighbours_A": {"N": [2.14], "Si": [2.58, 3.18], "Mo": [2.66, 2.66, 2.72, 2.77, 2.79, 2.79, 3.0, 3.04, 3.05, 3.31]}, "guest_Voronoi_volume_A3": 14.6, "largest_move_of_the_host_A": 0.51, "guest_Bader_charge_e": 0.16, "segregation_energy_eV": 0.39}}], "lowest_form": {"segregation_energy_eV": {"r²SCAN": -0.77, "PBEsol": -0.68}, "agreement": "The methods agree on the sign. In r²SCAN and PBEsol the interface binds the guest. They span 0.09 eV, or 12% of the largest."}, "cohesion": {"method": "The cell is parted between its two materials by 13 Å of vacuum, with a dipole correction, and relaxed. The change in the work of separation is the guest's energy on the faces less that in its lowest form at the interface (Rice and Wang's measure), so a positive one strengthens it and a negative one embrittles it. This is ideal brittle parting, with no plasticity, and it matters only as far as the guest gathers there. r²SCAN relaxed 3 of the potential's forms on the faces. The two materials stay joined at the cell's second interface.", "lab_check": "This sort missed its lab check, of the sign of a guest's effect on adhesion. With the guest in the lowest form that counted on either face, r²SCAN (in some cases r²SCAN+rVV10) had the right sign in 12 of 13 cases where it lowers a measured adhesion, and in 6 of 11 where it raises one (3 of 11 before we found values on oxides' faces unsound, and stopped counting them). With the guest kept on the wire's face those were 9 of 13 and 9 of 11. Most of the measurements are loose, and a bare face can be far more reactive than a real one.", "doubts": ["Some of these results are doubtful; see the notes after them."], "with_the_guest_on_the_face_of_the_wire": {"form": "in place of Mo, 0.1 Å beyond the outermost plane of the face of Mo", "r²SCAN": {"site_without_the_guest": {"neighbours": "10 Mo at a mean 2.87 Å"}, "guest_to_neighbours_A": {"Mo": [2.79, 2.8, 2.8, 2.8, 2.8, 2.81, 3.09, 3.1, 3.16, 3.16]}, "largest_move_of_the_host_A": 0.08, "guest_Bader_charge_e": -0.23, "change_in_work_function_eV": -0.01, "segregation_energy_eV": -1.0}, "change_in_work_of_separation_eV_per_guest": {"r²SCAN": -0.24, "PBEsol": -0.31}}, "with_the_guest_on_the_face_of_the_other_material": {"form": "added, 0.4 Å beyond the outermost plane of the face of Si3N4", "r²SCAN": {"guest_to_neighbours_A": {"N": [1.88], "Si": [2.31]}, "largest_move_of_the_host_A": 0.55, "guest_Bader_charge_e": 0.7, "change_in_work_function_eV": -0.68}}, "notes_on_the_results": {"doubts": ["So its faces are metastable, and the value of a guest that disturbs them is unsure by up to about 0.9 eV.", "The bare Si3N4 is rough and soft. "]}}, "structure": {"about": "The lowest form at the interface, relaxed in r²SCAN, in Å, from the guest outwards. The interface is normal to z.", "cell": [[0.0, 7.718, 0.0], [-13.643, 0.0, 0.0], [-1.589, -1.195, 25.086]], "atoms": "Zn 0.00 0.00 0.00; Si 0.61 1.10 2.05; Mo -0.84 -1.37 -2.08; Mo 1.03 1.29 -2.08; Mo -2.68 -0.02 0.06; Mo 2.76 -0.17 0.22; Mo -0.86 2.63 0.16; Mo 1.01 -2.58 0.22; Mo -1.71 1.23 -2.09; Mo -1.68 -2.52 0.21; Mo 1.85 -1.31 -2.05; N -2.07 -1.12 2.01; N 2.34 1.18 1.84; Mo 1.89 2.59 0.19; N 2.35 -1.75 1.65; N 0.06 2.74 2.07; N 0.11 0.31 3.50; Si -0.98 -1.06 3.39; N 0.12 -2.43 3.28; Mo -3.53 2.39 0.12; Mo 0.08 -0.03 -4.32; Mo 0.05 3.81 -2.05; Mo -3.55 -1.32 -2.10; Si 1.88 -2.18 3.34; Mo 3.69 1.28 -2.07; Si -3.80 -0.85 2.14; Mo 3.71 -2.61 0.09; Si 4.05 0.91 2.13; Si -0.52 3.65 3.42; Mo -2.65 -0.03 -4.32; Mo -0.83 2.55 -4.30; Mo -2.64 3.81 -2.08; Si 0.69 1.22 4.89; Mo -4.47 1.25 -2.11; Mo -4.41 -2.61 -0.04; Mo 0.98 -2.60 -4.31; Mo 2.80 -0.03 -4.32; Mo 2.79 3.85 -2.06; Mo 4.59 -1.28 -2.11; Mo -1.75 -2.60 -4.31; Mo 1.88 2.55 -4.30; N -1.90 -1.02 4.90; Mo -5.41 -0.10 0.15; Mo 4.81 2.53 0.05; Si 3.45 3.72 2.03; Si -3.29 -3.83 2.13; Mo 5.49 -0.08 0.13; N -4.41 2.53 2.07; N -4.18 0.03 3.57; N -4.44 -2.49 2.22; N 2.40 -1.35 4.82; N 2.46 1.44 4.81; N -0.04 2.83 4.89; N -2.28 -3.90 3.54; N 4.58 0.02 3.51; N 2.70 -3.71 3.54; N 4.71 2.55 2.35; Si 3.51 0.01 4.87; Mo -3.57 2.52 -4.31; Si -4.88 1.62 3.45; Si -3.65 -0.84 4.97; Mo 3.69 -2.60 -4.31; N 0.19 0.40 6.34; Si -0.88 -1.01 6.32; Si 3.18 3.05 4.92; Mo -6.20 2.58 0.15; Mo 0.98 1.26 -6.53; Mo -0.84 -1.32 -6.55; N 0.17 -2.43 6.29; Mo -4.47 -2.61 -4.33; Mo -6.31 -1.31 -2.12; Mo 4.61 2.53 -4.31; Mo -1.75 1.24 -6.53; Mo 6.39 -2.57 0.01; Mo 6.46 1.22 -2.06; Mo -5.39 3.78 -2.09; Mo -5.39 -0.05 -4.33; Mo 1.88 -1.32 -6.54; Si 1.93 -2.23 6.29; Mo 5.52 -0.04 -4.33; N -4.38 2.45 4.93; N -4.37 -2.45 4.96; Mo 5.53 3.82 -2.12; Si -6.16 -2.76 2.12; Si -3.31 -3.87 4.96; N -6.82 -1.03 1.88; Si 6.33 -0.22 3.39; Si 5.94 2.76 3.57; Si -0.54 -4.05 6.33; Mo 0.06 3.82 -6.53; N -6.63 1.40 3.39; N 4.94 2.85 5.00; Mo -3.59 -1.33 -6.56; N -4.13 0.03 6.40; Mo 3.69 1.26 -6.54; N 4.49 -0.03 6.32; N -2.31 -3.88 6.39; N 2.69 -3.83 6.36; Si 0.71 1.23 7.79; Mo -2.67 3.82 -6.53; Mo -4.49 1.22 -6.55; Mo -6.31 2.52 -4.33; N -1.85 -0.98 7.78; Mo 2.79 3.83 -6.55; Mo 4.61 -1.32 -6.56; Mo 6.43 -2.62 -4.33; Si -4.89 1.62 6.37; N 2.46 -1.41 7.75; N -0.05 2.82 7.77; N 2.47 1.43 7.78; Si -6.13 -2.64 4.97; N -6.72 -3.51 3.57; N -6.86 -1.05 4.87; Si 3.52 0.00 7.76; Si -3.62 -0.81 7.84; Mo 0.05 0.00 -8.77; Si 6.27 -0.18 6.30; Si 3.18 3.04 7.82; Mo -0.84 2.53 -8.72; Mo -6.30 -1.34 -6.55; Mo 0.95 -2.60 -8.77; Si 5.95 2.86 6.41; Mo 2.78 0.00 -8.79; Mo -2.65 -0.04 -8.84; N 0.23 0.37 9.24; Mo -1.74 -2.55 -8.73; Mo 6.42 1.23 -6.56; N -4.36 2.47 7.80; Mo -5.40 3.81 -6.55; N -6.65 1.43 6.34; N -4.34 -2.42 7.87; Si -0.86 -1.01 9.21; Mo 1.87 2.57 -8.77; Si -3.29 -3.84 7.85; Mo 5.52 3.81 -6.56; N 0.19 -2.44 9.22; Si 1.95 -2.25 9.20; N 4.95 2.90 7.84; Mo -3.55 2.48 -8.70; N -6.63 -3.46 6.42; Mo 3.69 -2.62 -8.78; Si -0.53 -4.06 9.22; N -4.11 0.04 9.28; Mo -4.49 -2.61 -8.77; N 4.52 0.01 9.19; Si -6.10 -2.59 7.84; Mo 4.59 2.53 -8.85; N -2.29 -3.85 9.28; Mo 5.50 -0.05 -8.75; Mo -5.39 -0.08 -8.87; N 2.67 -3.85 9.28; N -6.86 -1.00 7.75; Si -4.86 1.65 9.26; Si 0.74 1.17 10.73; N -1.88 -0.98 10.64; N -0.01 2.76 10.61; N 2.53 -1.41 10.62; Mo 1.80 -1.27 -10.85; Mo 0.95 1.46 -10.98; N 2.49 1.41 10.76; Mo -0.93 -1.35 -11.07; Mo 6.42 -2.64 -8.81; Si 3.56 0.02 10.67; Mo -1.68 1.21 -11.09; Si 5.96 2.91 9.26; Si -3.65 -0.79 10.76; N -6.63 1.49 9.26; Si 3.17 3.03 10.77; Mo 0.01 3.89 -10.96; Mo 7.32 2.47 -8.76; Mo -2.68 3.82 -10.72; Mo 3.60 1.21 -11.06; Si -7.35 -0.12 9.17; N -4.30 2.52 10.65; Mo -3.67 -1.56 -11.15; Si -3.24 -3.82 10.78; N -6.61 -3.40 9.30; Mo 4.66 -1.38 -10.91; N -4.33 -2.42 10.88; Mo -4.39 1.25 -11.05; Mo 2.78 3.92 -11.05; N 4.94 2.96 10.67; Si -0.87 -1.10 12.05; N 0.30 0.23 12.12; N 0.24 -2.47 11.98; Si 1.97 -2.19 12.06; N -6.78 -0.94 10.58; Si -6.09 -2.53 10.74; Mo -5.47 3.61 -10.78; Si -0.42 -4.10 12.06; Mo 6.26 1.13 -11.05; N 4.65 0.08 11.98; N -4.24 0.10 12.13; Mo 5.50 3.89 -11.03; N -2.15 -3.82 12.17; N 2.64 -3.91 12.29; Si -4.78 1.77 12.14; Mo 7.35 -1.32 -11.03; Si 5.91 3.05 12.09; N -6.58 1.59 12.15; Si -7.30 -0.07 11.98; N -6.74 -3.23 12.18"}, "notes_on_the_results": {"doubts": ["In RPBE, at the interface, there's no value. Another form or spin state lies over 0.05 eV below r²SCAN's lowest there, in that method."]}, "run_times": ["relaxations with the learned potential PET-MAD, which propose the guest's sites, 3 runs (128 to 202 atoms): 49 to 422 s each on 16 vCPUs (AMD EPYC, Intel Xeon).", "r²SCAN relaxation, 14 runs (128 to 202 atoms): 151 to 1,125 s each on 8 vCPUs (AMD EPYC, Intel Xeon).", "r²SCAN single point, with a search for lower electronic states, in the DFT code, 2 runs (128 to 202 atoms): 35 to 65 s each on one H200.", "r²SCAN single point, with a search for lower electronic states, in the DFT code, 8 runs (128 to 202 atoms): 738 to 1,816 s each on 16 vCPUs (AMD EPYC 9755, Intel Xeon).", "PBEsol stresses of the perfect crystal, for its lattice, in the DFT code (1 atoms): 5 s on 16 vCPUs (AMD EPYC).", "PBEsol single point, with a search for lower electronic states, in the DFT code, 6 runs (128 to 203 atoms): 24 to 37 s each on one H100.", "PBEsol single point, with a search for lower electronic states, in the DFT code (128 atoms): 269 s on 16 vCPUs (AMD EPYC).", "RPBE stresses of the perfect crystal, for its lattice, in the DFT code (1 atoms): 4 s on 16 vCPUs (AMD EPYC).", "RPBE single point, with a search for lower electronic states, in the DFT code, 4 runs (128 to 203 atoms): 25 to 41 s each on one H100.", "RPBE single point, with a search for lower electronic states, in the DFT code (128 atoms): 164 s on 16 vCPUs (AMD EPYC).", "r²SCAN single point, with a search for lower electronic states, in the DFT code, 3 runs (202 to 203 atoms): 48 to 82 s each on one H100.", "RPBE single point, with a search for lower electronic states, in the DFT code, 2 runs (202 atoms): 27 to 33 s each on one H200.", "r²SCAN relaxation (202 atoms): 18 s on one H200.", "r²SCAN relaxation, 4 runs (202 to 203 atoms): 17 to 50 s each on one H100."]}